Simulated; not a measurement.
{"formula": "ScZr2Ni2", "space_group": "C2/m", "property": "optical response and colour of a metal", "method": {"name": "r²SCAN", "program": "dft", "known_error": "In our tests on 21 metals, its reflectance near 633 nm missed the measured one by 4 percentage points in the median, but by 19 to 28 in copper, TiN and AuAl₂, and in an earlier test by 38 in VN."}, "notes": ["The spectrum is that of independent particles, without local fields or spin–orbit coupling. The free electrons' damping isn't calculated, but taken as 0.1 eV. The transitions between bands are smeared by 0.1 eV, and their lifetimes, which would smooth peaks and dips, are left out.", "A reflectance is a flat surface's at normal incidence, and the colour is that of its mirror reflection in daylight. They and ε are means over polarisations. The film is free-standing and has that mean ε, and the sunlight is AM1.5G. The sphere is far smaller than the wavelength, and a value for a range is a mean over photon energy.", "The lowest plasmon is taken as the first energy at which ε₁ rises through zero with an ε₂ under 2, or under 5 if that zero is sharp. The strongest peak of energy loss can lie far higher. Over 8 eV ε₁ often grazes zero, so the plasmon can be many eV wide, and another zero could have counted. Its energy hasn't been tested against measurement."], "values": {"unscreened_plasma_energy_of_free_electrons_eV": 2.55, "least_unscreened_plasma_energy_over_polarisations_eV": 1.94, "polarisation_of_plasmon_and_onset": "in the direction in which the crystal conducts best", "lowest_plasmon_eV": 14.54, "interband_onset_eV": null, "reflectance_percent": {"450 nm": 53, "550 nm": 52, "633 nm": 54, "650 nm": 55}, "permittivity_at_633_nm": {"ε1": -0.59, "ε2": 19}, "interband_ε2": {"0.5 eV": 82, "0.75 eV": 54, "1 eV": 41, "1.25 eV": 28, "1.5 eV": 25, "2 eV": 19, "3 eV": 14, "5 eV": 8.3}, "plasmonic_quality_−ε1/ε2_at_633_nm": 0.03, "colour_CIELAB": {"L*": 78, "a*": 0, "b*": -1, "C*": 1}, "sunlight_absorbed_by_an_opaque_piece_percent": 42, "daylight_through_a_10_nm_film_percent": 23, "width_of_hyperbolic_range_eV": 0.0, "absorption_of_a_small_sphere_in_water_um2_per_um3": {"400 to 700 nm": 15, "700 to 1350 nm": 5.2}, "mean_interband_ε2_from_800_to_2500_nm": 43}, "structure": {"cell": {"a": 12.834, "b": 3.275, "c": 9.042, "beta": 108.37}, "sites": [["Sc", "4i", 0.0951, 0, 0.1633], ["Zr", "4i", 0.3498, 0, 0.12], ["Zr", "4i", 0.3674, 0, 0.5041], ["Ni", "4i", 0.0319, 0, 0.6504], ["Ni", "4i", 0.2436, 0, 0.7229]], "relaxed_in": "r²SCAN", "starting_structure": "a calculated one, made by putting other elements into a structure from the Materials Project or the Crystallography Open Database and relaxing it with the learned potential PET-OMat"}, "ground_state": {"method": "r²SCAN", "program": "dft", "energy_above_hull_meV_per_atom": 38, "magnetic_order": "none"}, "notes_on_the_results": {"notes": ["The free electrons' plasma energy is 2.55 eV (3.4 along b, 2.1 at 33° from a and 1.9 at 51° from c). The plasmon is given for light polarised in the direction in which the crystal conducts best. With the transitions between bands, the lowest plasmon lies at 14.54 eV, where that polarisation's ε₁ rises through zero and ε₂, with the free electrons' part, is 0.72.", "For light polarised in the direction in which the crystal conducts best, the ε₂ of the transitions between bands is already over 1 at 0.3 eV, the lowest energy that is looked at, so no onset is given. A clear window, in which it stays under 1 just above the plasmon, is looked for only where the plasmon lies under 5 eV.", "At 633 nm, by axis, ε is −2.7 + 22i along b, −1.2 + 19i at 6° from a and 2.1 + 18i nearly perpendicular to the ab plane. Depending on the polarisation, the reflectance runs from 50 to 57%, a contrast of 7 points.", "The absorption of a small sphere of it in water has no strong, clear peak between 0.5 and 5 eV, but rises to 64 μm² per μm³ by 5 eV. The sphere's plasmon needs ε₁ near −3.5 and a small ε₂.", "From 1.23 eV to 2.77 eV, ε₁ is negative for one polarisation and positive for another, and that is the widest of several such stretches. But to count as hyperbolic it has to be larger in size than ε₂ in both, and no such range is 0.05 eV wide. Within that stretch it comes nearest at 1.68 eV, where ε is −3.6 + 26i along b and 3.4 + 22i at 33° from c."]}, "run_times": {"this_property": ["r²SCAN single point with independent-particle optics (10 atoms, 400 k-points, 177 bands, k·p interpolation between the k-points): 81 s on 16 vCPUs (AMD EPYC)."]}}